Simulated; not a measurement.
{"formula": "HfZr2Ni4Bi2Sb2", "space_group": "I-42m", "property": "spin–orbit splittings at the band edges", "method": {"name": "r²SCAN with spin–orbit coupling", "program": "dft", "known_error": "In our tests on 11 semiconductors with no atom heavier than tellurium, r²SCAN's split-off energies were typically 5% under the measured ones (in Carrier and Wei, arXiv:cond-mat/0403409), while its gaps are usually too narrow, and its spin splittings have had only one test against measurement (Sakano et al., arXiv:1205.3005)."}, "notes": ["The bands, and so the gap, were made self-consistent with spin–orbit coupling, with no atom moved.", "Coordinates of k are in the reciprocal axes of the conventional cell."], "caution": "The crystal's structure or ground state is in some doubt; see the notes after the results.", "structure": {"cell": {"a": 6.143, "c": 12.02}, "sites": [["Hf", "2a", 0, 0, 0], ["Zr", "4d", 0, 0.5, 0.25], ["Ni", "8i", 0.2359, 0.2359, 0.125], ["Bi", "4e", 0, 0, 0.2683], ["Sb", "4c", 0, 0.5, 0]], "relaxed_in": "r²SCAN", "starting_structure": "a calculated one from the Open Quantum Materials Database"}, "values": {"r²SCAN_gap_without_the_coupling_eV": 0.69, "r²SCAN_gap_with_the_coupling_eV": 0.64, "valence_top_at": "near k = (0.02, 0.02, 0)", "conduction_bottom_at": "zone-boundary point k = (0, 0, 1)", "valence_spin_splitting_meV": 7, "valence_spin_splitting_coefficient_α_eV_Å": 0.11, "conduction_spin_splitting_meV": 0, "conduction_spin_splitting_coefficient_α_eV_Å": "under 0.05"}, "ground_state": {"method": "r²SCAN", "program": "dft", "energy_above_hull_meV_per_atom": 14, "magnetic_order": "none"}, "notes_on_the_results": {"notes": ["Without the coupling, the valence edge at Γ has three levels within 52 meV. With it, the second pair of levels there lies 28 meV lower than the first, and the third 118 meV lower. The closest fit to one threefold level has a split-off energy of 97 meV. That doesn't count as a value, since without the coupling another level lies 832 meV lower, and the coupling here may be strong enough to mingle the two.", "Without the coupling, the conduction edge isn't a threefold level that lies clear of the other bands, so it gets no split-off energy.", "Spins at the valence edge: the band's two branches lie 7.0 meV apart. The edge lies 0.030 Å⁻¹ from Γ, where time reversal makes them meet, and 2.5 meV higher than the band there. Near Γ they part by 2αk, with a linear coefficient α of 0.11 eV Å across [0 0 1] and next to nothing along it. The spins turn the opposite way to k as k goes round the point, in Dresselhaus's pattern. Their component along any one axis makes up at most 50% of their squared length, with each direction of k weighted by its splitting squared. Rashba's pattern makes up 0% of the spins' squared length, with the same weights.", "Spins at the conduction edge: the band's two branches lie within 1 meV of each other. Near the zone-boundary point k = (0, 0, 1) they have no splitting that is linear in k, or one with a coefficient under 0.05 eV Å. The fit gives about 0.029, which is too small to be resolved here.", "The remaining notes are on the crystal's structure and ground state.", "Without spin–orbit coupling, a narrow gap in r²SCAN of a compound of Sb, Te, Hg or Tl can be too wide as well as too narrow."]}, "run_times": {"this_property": ["r²SCAN+SOC single point with band energies (11 atoms, 75 k-points, with a search for the band edges over many further k-points): 48 s on 16 vCPUs (AMD EPYC)."]}}